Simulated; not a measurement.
{"formula": "Ga3AlP4", "space_group": "P-43m", "property": "a dopant's or impurity's charge states, levels and formation energy", "of": {"defect": "interstitial Pt"}, "series": ["Guests between the atoms in Ga3AlP4 (P-43m)", "Pt between the atoms in different crystals"], "results": {"r²SCAN": {"method": {"name": "r²SCAN supercell at one k-point, searched from several starting structures in PBEsol, corrected for its size, and set against HSE06's band edges, with the energies of the states that are stable or nearly so from a larger supercell of 96 atoms", "program": "VASP 6.6.1 for the supercells and the alignment of the band edges, and our DFT code for the host's permittivities, gap in HSE06 and competing phases, with our own scripts for the search, the relaxations and the size correction", "known_error": "As it's run here, against 10 measured levels of interstitials (all in Si or Ge), this method was 0.08 eV off on average, or 7% of the gap (18% at worst), where guessing mid-gap is 27% off. Any that it didn't find in the gap (2) count as at its edge. That passed our mark. As it's run here, against 33 measured levels of 4d and 5d metals on a site (21 in Si or Ge), this method was 0.18 eV off on average, or 14% of the gap (35% at worst), and mostly too high, where guessing mid-gap is 26% off. Any that it didn't find in the gap (5) count as at its edge. That passed our mark. The tests of the method as it's run here weren't blind: the calculation, and our rules for which values count, were refined after results on those cases had been seen, though nothing was fitted to them. Formation energies were checked only for 8 interstitial 3d metals in Si, and were 0.43 eV (16%) from measured ones on average, and mostly too low.", "formation_energies": "They are VASP's, all lowered by 0.01 eV, which is our DFT code's difference from it on single points at a charge of 0, each with its own elements. That is because VASP's PAW files here are lighter."}, "values": {"host_band_gap_in_HSE06_eV": 2.29, "stable_charges": [2, 1, 0], "transition_levels": [{"charges": "+2/+1", "above_valence_band_eV": 0.02, "below_conduction_band_eV": 2.27}, {"charges": "+1/0", "above_valence_band_eV": 0.54, "below_conduction_band_eV": 1.74}], "formation_energy_with_fermi_level_at_valence_band_top_eV": {"+3": 3.38, "+2": 2.59, "+1": 2.6, "0": 3.15, "-1": 5.76, "-2": 7.76}, "formation_energy_with_fermi_level_in_mid_gap_eV": 3.15, "growth_for_these_energies": {"favours_the_defect": "most", "chemical_potentials_from_elements_at_0_K_eV": {"Pt": -1.29}, "in_equilibrium_with": ["solid AlP from the Materials Project", "solid PtP₂ from the Materials Project", "solid Pt₂Al₃ from the Materials Project"]}, "unpaired_electrons": {"+2": 0, "+1": 1, "0": 0}}, "bader_charges": {"method": "Bader's partition of r²SCAN's density in our DFT code, on VASP's structures and spins, in units of e. They are usually much smaller than formal charges.", "by_the_cell's_charge": {"+2": {"guest": -0.49, "nearest_neighbours": [{"element": "Ga", "count": 2, "mean_charge": 0.92, "in_the_perfect_crystal": 0.92}, {"element": "P", "count": 3, "mean_charge": -0.88, "in_the_perfect_crystal": -1.24}]}, "+1": {"guest": -0.61, "nearest_neighbours": [{"element": "Ga", "count": 2, "mean_charge": 0.92, "in_the_perfect_crystal": 0.92}, {"element": "Al", "count": 1, "mean_charge": 2.23, "in_the_perfect_crystal": 2.21}, {"element": "P", "count": 3, "mean_charge": -1.0, "in_the_perfect_crystal": -1.24}]}, "0": {"guest": -0.71, "nearest_neighbours": [{"element": "Ga", "count": 2, "mean_charge": 0.91, "in_the_perfect_crystal": 0.92}, {"element": "Al", "count": 1, "mean_charge": 2.24, "in_the_perfect_crystal": 2.21}, {"element": "P", "count": 3, "mean_charge": -1.09, "in_the_perfect_crystal": -1.24}]}}}, "second_code": {"method": "Our DFT code repeated the stable states in r²SCAN as single points on VASP's structures and spins, with its own PAW files and its own energies of the elements. It then searched each for a lower electronic state, with the spin free and the atoms held. The structures, the band edges, any change in a larger supercell and any hydrogen-like estimate are taken from the first calculation, so those aren't checked.", "levels_above_valence_band": {"(+2/+1)": {"VASP_eV": 0.02, "dft_eV": 0.03, "difference_as_percent_of_the_gap": 0.7}, "(+1/0)": {"VASP_eV": 0.54, "dft_eV": 0.53, "difference_as_percent_of_the_gap": -0.4}}, "formation_energy_from_the_elements_in_mid_gap": {"VASP_eV": 1.87, "dft_eV": 1.86, "difference_as_percent": -0.6}, "search_by_charge": {"+2": "It found no state more than 0.05 eV lower.", "+1": "It found no state more than 0.05 eV lower.", "0": "It found no state more than 0.05 eV lower."}}, "g0w0": {"method": "Our DFT code ran G₀W₀ from r²SCAN, without spin–orbit coupling, on the host's own cell, with a k-mesh of 3×3×3, and on the defect's closed shells, with the supercell's 48 sites and one k-point. A closed shell's quasiparticle gives the level with the atoms held, and our own code corrects that for the cell's size, taking its charge as a point. VASP's energy of the relaxation that follows is added where an electron leaves, and subtracted where one arrives. A level that takes several electrons at once is the mean of its steps. These levels weren't converged in the cell's size or checked against measurements, and a d or f level can depend strongly on the functional from which G₀W₀ starts.", "host's_gap_eV": 2.5, "levels": {"(+2/+1)": {"r²SCAN's_level_as_percent_of_HSE06's_gap": 1, "G₀W₀'s_level_above_its_valence_band_eV": 0.1, "as_percent_of_its_gap": 4, "steps": [{"from_charge": 2, "to_charge": 1, "G₀W₀'s_level_with_the_atoms_held_eV": 0.09, "r²SCAN's_relaxation_energy_eV": 0.21, "change_in_a_larger_supercell_eV": 0.22}]}, "(+1/0)": {"r²SCAN's_level_as_percent_of_HSE06's_gap": 24, "G₀W₀'s_level_above_its_valence_band_eV": 0.6, "as_percent_of_its_gap": 24, "steps": [{"from_charge": 0, "to_charge": 1, "G₀W₀'s_level_with_the_atoms_held_eV": 0.18, "r²SCAN's_relaxation_energy_eV": 0.34, "change_in_a_larger_supercell_eV": 0.08}]}}}}, "HSE06": {"method": {"name": "HSE06 supercell at one k-point, with the atoms relaxed from where r²SCAN left them after a search in PBEsol, and corrected for its size, with r²SCAN's changes of energy in a larger supercell of 96 atoms", "program": "Our DFT code, after the semilocal runs in VASP 6.6.1, with our own scripts for the search, the relaxations and the size correction", "known_error": "As it's run here, against 9 measured levels of interstitials (all in Si or Ge), this method was 0.13 eV off on average, or 12% of the gap (28% at worst), where guessing mid-gap is 26% off. Any that it didn't find in the gap (2) count as at its edge. That missed our pass mark, since it lacked over a fifth of the levels. It gave no value for 1 more. As it's run here, against 33 measured levels of 4d and 5d metals on a site (21 in Si or Ge), this method was 0.12 eV off on average, or 10% of the gap (32% at worst), and mostly too high, where guessing mid-gap is 26% off. Any that it didn't find in the gap (6) count as at its edge. That passed our mark. The tests of the method as it's run here weren't blind: the calculation, and our rules for which values count, were refined after results on those cases had been seen, though nothing was fitted to them."}, "values": {"host_band_gap_eV": 2.29, "stable_charges": [1, 0], "transition_levels": [{"charges": "+1/0", "above_valence_band_eV": 0.48, "below_conduction_band_eV": 1.8}], "capture_of_a_carrier": {"charge_before": 1, "captures": "electron", "zero_phonon_line_eV": 1.8, "relaxation_energy_eV": 0.28, "mean_phonon_energy_meV": 28, "huang_rhys_factor": 10.0, "classical_barrier_to_nonradiative_capture_eV": 2.04, "emission_peak_if_radiative_eV": 1.52, "emission_width_at_300_K_eV": 0.3}}}, "DD-RSH-CAM": {"method": {"name": "DD-RSH-CAM supercell at one k-point, with the atoms relaxed from where r²SCAN left them after a search in PBEsol, and corrected for its size, with r²SCAN's changes of energy in a larger supercell of 96 atoms", "program": "Our DFT code, after the semilocal runs in VASP 6.6.1, with our own scripts for the search, the relaxations and the size correction", "known_error": "As it's run here, against 9 measured levels of interstitials (all in Si or Ge), this method was 0.23 eV off on average, or 20% of the gap (54% at worst), and mostly too high, where guessing mid-gap is 26% off. Any that it didn't find in the gap (2) count as at its edge. That missed our pass mark, since it lacked over a fifth of the levels. It gave no value for 1 more. As it's run here, against 31 measured levels of 4d and 5d metals on a site (21 in Si or Ge), this method was 0.17 eV off on average, or 13% of the gap (32% at worst), and mostly too high, where guessing mid-gap is 25% off. Any that it didn't find in the gap (6) count as at its edge. That passed our mark. It gave no value for 2 more. The tests of the method as it's run here weren't blind: the calculation, and our rules for which values count, were refined after results on those cases had been seen, though nothing was fitted to them."}, "values": {"host_band_gap_eV": 2.37, "stable_charges": [2, 1, 0], "transition_levels": [{"charges": "+2/+1", "above_valence_band_eV": 0.02, "below_conduction_band_eV": 2.36}, {"charges": "+1/0", "above_valence_band_eV": 0.51, "below_conduction_band_eV": 1.86}], "capture_of_a_carrier": {"charge_before": 1, "captures": "electron", "zero_phonon_line_eV": 1.86, "relaxation_energy_eV": 0.3, "mean_phonon_energy_meV": 27, "huang_rhys_factor": 11.2, "classical_barrier_to_nonradiative_capture_eV": 2.01, "emission_peak_if_radiative_eV": 1.56, "emission_width_at_300_K_eV": 0.31}}}}, "formation_energy_from_the_elements_in_mid_gap": {"about": "The guest comes from its element at 0 K, and any atom that it replaces returns to its own, so no compound limits their chemical potentials. The Fermi level is in the middle of HSE06's gap, and each method has its own lowest charge there. The elements have r²SCAN's structures and magnetic orders in each method, but for weak moments and moves worth under 0.05 eV, and any change that r²SCAN found in a larger supercell is added in each. Unless it's noted otherwise, the r²SCAN and rev-vdW-DF2 values are VASP's, shifted by our DFT code's difference from it on single points in r²SCAN. The HSE06 value comes from the same code and supercells as its levels, with no dispersion forces. The rev-vdW-DF2 value comes from single points in VASP on r²SCAN's structures and spins, at each charge within 0.5 eV of the lowest in r²SCAN. HSE06's and rev-vdW-DF2's formation energies haven't been checked against measurements. HSE06's value rests on elemental Pt, and a hybrid is poorly suited to a metal with partly filled d bands.", "r²SCAN": {"program": "VASP, shifted towards our DFT code", "charge": 0, "energy_eV": 1.86}, "HSE06": {"program": "our DFT code", "charge": 0, "energy_eV": 1.61, "by_charge_with_fermi_level_at_valence_band_top_eV": {"+1": 1.13, "0": 1.61}}, "rev-vdW-DF2": {"program": "VASP, shifted towards our DFT code", "charge": 0, "energy_eV": 1.97}, "agreement": {"on_the_sign": "they agree", "spread_eV": 0.36, "spread_as_percent_of_the_mean_size": 20}}, "explaining_quantities": {"about": "These are for the first supercell, and the charges that came out stable, except those whose energy is only an estimate. Each functional relaxes from the last one's structure, and stops once it's predicted to gain under 8 meV more (16 in r²SCAN, after its first step), so distances may be a few hundredths of an Å off its own minimum, or still the last one's. One k-point can split bonds that should be equal, by as much as 6% for a soft centre in a narrow gap, and so a splitting of that size doesn't show a real distortion. A guest's move off its site may be false too. Orbitals are Kohn–Sham ones at the supercell's one k-point, which misses the band edges, and count from that functional's own valence-band top with no correction for the cell's charge, so they aren't transition levels. The nearest atoms needn't all be bonded.", "host_band_edges_on_r²SCAN's_structure_with_the_mean_potentials_aligned": {"r²SCAN": {"valence_band_top_eV": 0.0, "conduction_band_bottom_eV": 1.89}, "HSE06": {"valence_band_top_eV": -0.26, "conduction_band_bottom_eV": 2.03}}, "host_static_permittivity_in_r²SCAN_principal_values": [10.9, 10.9, 10.9], "r²SCAN": {"moments_and_shares": "within VASP's atomic spheres", "by_charge": {"+2": {"nearest_atoms_Å": {"P": [2.17, 2.44, 2.49], "Ga": [2.46, 2.5]}, "largest_move_of_a_host_atom_Å": 0.41, "the_cell's_moment_μB": 0, "highest_filled_orbital": {"eV": -0.47, "percent_on_the_guest": 18}, "lowest_empty_orbital": {"eV": 0.14, "percent_on_the_guest": 30}}, "+1": {"nearest_atoms_Å": {"P": [2.25, 2.42, 2.52], "Ga": [2.42, 2.51], "Al": [2.67]}, "largest_move_of_a_host_atom_Å": 0.37, "the_cell's_moment_μB": 1, "moment_on_the_guest_μB": 0.19, "highest_filled_orbital": {"eV": -0.17, "percent_on_the_guest": 29}, "lowest_empty_orbital": {"eV": 0.51, "percent_on_the_guest": 32}}, "0": {"nearest_atoms_Å": {"P": [2.34, 2.4, 2.42], "Ga": [2.44, 2.46], "Al": [2.54]}, "largest_move_of_a_host_atom_Å": 0.23, "the_cell's_moment_μB": 0, "highest_filled_orbital": {"eV": 0.12, "percent_on_the_guest": 34}, "lowest_empty_orbital": {"eV": 1.98, "percent_on_the_guest": 11}}}}, "HSE06": {"moments_and_shares": "Hirshfeld's and Voronoi's, in our DFT code", "by_charge": {"+1": {"nearest_atoms_Å": {"P": [2.24, 2.41, 2.52], "Ga": [2.42, 2.51], "Al": [2.68]}, "largest_move_of_a_host_atom_Å": 0.36, "the_cell's_moment_μB": 1, "moment_on_the_guest_μB": 0.21, "highest_filled_orbital": {"eV": -0.17, "percent_on_the_guest": 15}, "lowest_empty_orbital": {"eV": 0.97, "percent_on_the_guest": 18}}, "0": {"nearest_atoms_Å": {"P": [2.34, 2.39, 2.42], "Ga": [2.44, 2.47], "Al": [2.53]}, "largest_move_of_a_host_atom_Å": 0.22, "the_cell's_moment_μB": 0, "highest_filled_orbital": {"eV": 0.1, "percent_on_the_guest": 18}, "lowest_empty_orbital": {"eV": 2.43, "percent_on_the_guest": 4}}}}, "DD-RSH-CAM": {"moments_and_shares": "Hirshfeld's and Voronoi's, in our DFT code", "by_charge": {"+2": {"nearest_atoms_Å": {"P": [2.16, 2.44, 2.49], "Ga": [2.47, 2.5]}, "largest_move_of_a_host_atom_Å": 0.41, "the_cell's_moment_μB": 0, "highest_filled_orbital": {"eV": -0.5, "percent_on_the_guest": 9}, "lowest_empty_orbital": {"eV": 0.73, "percent_on_the_guest": 16}}, "+1": {"nearest_atoms_Å": {"P": [2.24, 2.41, 2.52], "Ga": [2.42, 2.51], "Al": [2.68]}, "largest_move_of_a_host_atom_Å": 0.36, "the_cell's_moment_μB": 1, "moment_on_the_guest_μB": 0.21, "highest_filled_orbital": {"eV": -0.2, "percent_on_the_guest": 14}, "lowest_empty_orbital": {"eV": 1.1, "percent_on_the_guest": 17}}, "0": {"nearest_atoms_Å": {"P": [2.34, 2.39, 2.42], "Ga": [2.44, 2.47], "Al": [2.53]}, "largest_move_of_a_host_atom_Å": 0.21, "the_cell's_moment_μB": 0, "highest_filled_orbital": {"eV": 0.06, "percent_on_the_guest": 17}, "lowest_empty_orbital": {"eV": 2.56, "percent_on_the_guest": 4}}}}}, "structure": {"host": {"relaxed_in": "r²SCAN", "relaxed_by": "our DFT code", "cell": {"a": 5.459}, "sites": [["Ga", "3c", 0, 0.5, 0.5], ["Al", "1a", 0, 0, 0], ["P", "4e", 0.25, 0.25, 0.25]], "starting_structure": "an ordered model of a disordered alloy, made by putting other elements into a structure from the Materials Project or the Crystallography Open Database and relaxing it with the learned potential PET-OMat"}, "defect_in_r²SCAN": {"supercell_vectors_Å": [[-5.459, -5.459, 5.459], [-5.459, 5.459, 5.459], [-5.459, 0.0, -10.919]], "the_16_nearest_atoms_from_the_guest_by_charge_Å": {"+2": [["P", -1.98, -0.55, -0.71], ["P", 1.15, -0.53, 2.09], ["Ga", -0.05, -2.3, 0.86], ["P", 1.11, 2.13, -0.63], ["Ga", -0.11, 0.91, -2.33], ["Ga", 2.67, 0.75, 0.72], ["Ga", -3.15, 0.84, 0.77], ["P", -1.67, 2.13, 2.08], ["Ga", -0.29, 0.79, 3.45], ["Ga", -0.29, 3.5, 0.73], ["P", 1.18, -3.46, -0.7], ["Al", 2.45, -1.95, -2.01], ["P", 1.14, -0.64, -3.48], ["P", 3.88, -0.65, -0.67], ["Al", -3.06, -2.08, -2.15], ["P", -1.63, -3.43, 2.09]], "+1": [["P", -0.97, 0.53, 1.96], ["Ga", 0.75, 2.29, 0.14], ["P", 2.06, 0.59, -1.12], ["Ga", -2.37, -0.8, 0.22], ["P", -0.78, -2.14, -1.07], ["Al", 0.58, -0.71, -2.51], ["Al", 0.61, -0.76, 3.11], ["P", 1.95, -2.09, 1.69], ["Ga", 3.37, -0.74, 0.34], ["Ga", 0.58, -3.47, 0.33], ["P", -0.82, 3.46, -1.11], ["P", -3.58, 0.67, -1.1], ["Ga", -2.15, 2.01, -2.43], ["P", -0.81, 0.65, -3.81], ["P", 1.99, 3.43, 1.7], ["Ga", -2.24, 2.11, 3.11]], "0": [["P", -1.98, 0.85, 0.92], ["P", 1.04, 0.77, -2.02], ["P", 1.02, -2.03, 0.82], ["Ga", -0.45, 2.33, -0.53], ["Ga", -0.45, -0.56, 2.35], ["Al", 2.41, -0.57, -0.54], ["P", -1.77, -1.92, -1.89], ["Al", -3.17, -0.55, -0.54], ["Ga", -0.41, -0.56, -3.3], ["Ga", -0.41, -3.33, -0.53], ["P", 0.97, 3.58, 0.85], ["P", 0.98, 0.81, 3.61], ["Ga", 2.3, 2.16, 2.19], ["P", 3.71, 0.8, 0.86], ["P", -1.8, 3.57, -1.94], ["P", -1.79, -1.95, 3.61]]}}}, "notes": {"on all the methods": ["Charges from +4 to −2 were calculated, in a supercell of 48 atoms whose images lie 9.5 Å apart. There, at one mean-value k-point, away from Γ, VASP relaxed 174 defect structures with PBEsol, and then, with r²SCAN, the best at each charge that the defect held. A relaxation stops, often at its first step in the second functional, once it is predicted to gain under 4 meV more in the first or 8 meV in the second (16 after its first step), and that gain is counted. One that runs out of steps may have up to 50 meV left. The size correction (after Kumagai and Oba) uses a static permittivity of 10.9. Of the structures in PBEsol, 120 began from random places, at charges of +2, +1, 0, −1 and −2, and eleven of these came to no usable end. An earlier best structure at each such charge was also relaxed further in PBEsol, towards a tolerance of 0.2 meV. Where PBEsol left other forms near the best there, the lowest few were relaxed in r²SCAN too. Last, eight in PBEsol began from the best structure of a nearby charge. That stage, with its finds carried to nearby charges, lowered the first supercell's own state by 0.06 eV at −1 and 0.26 eV at −2. Since the first supercell's size can decide between close structures, three more of them, at charges of +2 and 0, were relaxed in r²SCAN in a larger one too. No clearly lower state came of that.", "Only its likeliest places and some random ones were calculated, so a lower one may have been missed.", "A guest that takes a host atom's site, and leaves that atom between the others, can count as this defect too, but the search often misses such forms. The values aren't compared with those of the two as separate defects, which may cost less.", "Only the nearest neighbours are listed, so longer bonds may be left out.", "Every value leaves out spin–orbit coupling, which in r²SCAN narrows the host's gap by 0.02 eV (1%). It is strong in the 5d shell of Pt, so any level or spin that involves that shell is less sure.", "The host was relaxed with its symmetry kept. On a coarser k-mesh that both codes took, VASP's gap with the supercell's PAW files differs from our DFT code's in HSE06 by +0.000 eV (+0.0%), and in DD-RSH-CAM by +0.007 eV (+0.3%).", "DD-RSH-CAM's share of exact exchange comes from the electronic permittivity in r²SCAN, and wasn't made self-consistent. Fitted to the screening in the random-phase approximation on r²SCAN's bands, its inverse range is 1.25 Å⁻¹.", "The search can still miss a lower structure. In 91 settled defects of a random sample, twelve further random starting structures at each charge that they held lowered the least energy at some Fermi level by over 0.1 eV in 11, in r²SCAN's first supercell. The median of those falls was 0.4 eV (17% of the gap), and the largest 1.9 eV. Counting unstable charges too, 27 of 424 states fell by over 0.1 eV. This record's search had one more round than was tested there, and how often that still misses a structure wasn't measured.", "At a charge of −1 and −2, the search's last stage replaced its earlier state, for a gain of under 0.5 eV. That earlier state could still be the lower in a larger supercell or a hybrid.", "To scale any error here, 0.1 eV is 4.4% of this crystal's gap in HSE06. The tests and other runs of ours that the methods' notes cite mostly used earlier builds of the programs."], "on r²SCAN": ["Aligned by the mean electrostatic potential, HSE06's valence-band top lies 0.26 eV below r²SCAN's, and its conduction-band bottom 0.14 eV above r²SCAN's, whose gap is 1.89 eV with the supercell's settings. Unless it is said below, a deep level stays put while those edges move, so its depth changes by that edge's shift.", "With r²SCAN, VASP also relaxed the states that are stable or nearly so in a larger supercell, of 96 atoms whose images lie 13.4 Å apart, and corrected them likewise. That changed their energies by −0.27 eV at +2, −0.05 eV at +1, +0.03 eV at 0, +0.22 eV at −1 and −0.16 eV at −2. The results include those changes, while the structures and the relaxation that follows a capture are the first cell's. Any other charge takes the change of the nearest one that was repeated. Counting from the valence-band top, the first cell alone gave (+1/0) at 0.46 eV. A still larger cell might move (+2/+1) by up to as much again, either way.", "No negative state was found to be stable in the gap (though the crossing (0/−2) lies only 0.02 eV inside the conduction band).", "At a charge of +2, it has 3 P at 2.17 to 2.49 Å and 2 Ga at 2.46 to 2.50 Å. At a charge of +1, with one unpaired electron and 67% of the atoms' spin on one P and one Pt, it has 3 P at 2.25 to 2.52 Å, 2 Ga at 2.42 to 2.51 Å and 1 Al at 2.67 Å. At a charge of 0, it has 3 P at 2.34 to 2.42 Å, 2 Ga at 2.45 Å and 1 Al at 2.54 Å.", "At a charge of −2 it or the atoms near it can rearrange, but the best such structure that was found misses being stable by 0.05 eV where it comes nearest: it has 3 P at 2.30 to 2.74 Å, 1 Ga at 2.42 Å and 1 Al at 2.72 Å, and one Ga atom has moved 1.6 Å away from it.", "These energies put the crystal 3 meV per atom above its competing phases of other formulas, which is within the functional's error, so it is taken as level with them, which narrows the chemical potentials' range or fixes them. From its element at 0 K, whatever else that would form, it costs 1.29 eV less.", "Of that relaxation, 0.04 eV is the correction for the cell's size, mostly for the ions' polarisation beyond it. The motion and its forces are only those within the cell. By the forces that set off that motion, the phonons' mean energy is 29 meV, and so the Huang–Rhys factor is 8.1. That makes the band 0.19 eV wide at half its height in the cold, and 0.27 eV at 300 K. The two states' parabolas cross 2.5 eV up, which is the classical barrier to capture without light. Any error in HSE06's gap passes into these energies. Stiff modes rule the phonons' mean energy, so the Huang–Rhys factor is a lower bound. This isn't the light of a transition within Pt's own d or f shells, which wasn't calculated. In our tests of an earlier version of this method in GaN, emission peaks were 0.15 to 0.9 eV too low, or 4 to 26% of its gap.", "Where Pt has a partly filled d or f shell, its levels are less sure, since r²SCAN misplaces such a shell. That near the valence-band top, and at so high a charge, (+2/+1) may not lie in the gap at all, given the error of the correction for the cell's size.", "With the Fermi level at the valence-band top, the formation energy is 4.20 eV at a charge of +4. By these runs that charge is never stable, and in a larger cell the defect may not keep it.", "At a charge of +3 and −1, where it isn't stable, the last carriers may be the band's own, which only so small a cell holds near the defect. The size correction reaches 2.0 eV in the first supercell, so the energy at a charge of +3 is less sure. The level (+2/+1) lies inside r²SCAN's own valence band, and would leave the gap if it moved with that edge to HSE06's.", "The chemical potentials rest on energies at 0 K in r²SCAN, by our DFT code, of the elements, the host and any competing phases, each relaxed within its symmetry and searched for lower magnetic states in small cells. Those phases were picked from lists of known and predicted crystals by earlier calculations and learned potentials' estimates, so one may have been missed. Unmeasured cells that seem to be only the host with a little of the guest weren't counted."], "on HSE06": ["Our DFT code then relaxed the perfect cell and eight of the defect's structures in HSE06, on the same lattice. The perfect cell's atoms hardly moved. The valence-band top and the gap of 2.29 eV are HSE06's by our DFT code for the crystal's own cell, whose atoms were relaxed likewise, but on a k-mesh and with its symmetry kept. That hardly changed the gap.", "At each structure's end our DFT code searched for a lower electronic state, with the net spin free. The atoms were held in that search, so it can miss a state that is lower only once they have moved. For the states that count it found none more than 0.03 eV lower.", "With r²SCAN, VASP also relaxed the states that are stable or nearly so in a larger supercell, of 96 atoms whose images lie 13.4 Å apart, and corrected them likewise. That changed their energies by −0.27 eV at +2, −0.05 eV at +1, +0.03 eV at 0, +0.22 eV at −1 and −0.16 eV at −2. HSE06 wasn't run in that cell, and its energies at those charges are given the same changes. A still larger cell might move a level by up to as much again, either way. Any other charge takes the change of the nearest one that was repeated.", "As the Fermi level rises through the gap, the defect's charge goes from +1 to 0. (+1/0) lies 0.48 eV above the valence-band top and 1.80 eV below the conduction-band bottom. No negative state was found to be stable in the gap (though the crossing (0/−2) lies only 0.08 eV inside the conduction band).", "Counting from the valence-band top, the study from r²SCAN's energies, in the same gap, has (+2/+1) at 0.02 eV; (+1/0) at 0.54 eV.", "At a charge of +1, with one unpaired electron and 59% of the atoms' spin on one P and one Pt, it has 3 P at 2.24 to 2.52 Å, 2 Ga at 2.42 to 2.51 Å and 1 Al at 2.68 Å. At a charge of 0, it has 3 P at 2.34 to 2.42 Å, 2 Ga at 2.44 to 2.47 Å and 1 Al at 2.53 Å.", "In HSE06 some of the charge is in a band at a charge of −1, so that state is left out.", "The defect's own relaxation in HSE06 gained 0.02 eV at +4, 0.01 eV at +3, 0.01 eV at +2, 0.01 eV at +1, 0.00 eV at 0 and 0.01 eV at −2.", "At a charge of +1 the defect can capture an electron from the conduction-band bottom, which frees 1.80 eV. The atoms then move, by 4.2 amu^½ Å in mass-weighted distance, and give 0.28 eV to phonons, so the emission peaks at 1.52 eV. Of that relaxation, 0.04 eV is the correction for the cell's size, mostly for the ions' polarisation beyond it. The motion and its forces are only those within the cell. By the forces that set off that motion, the phonons' mean energy is 28 meV, and so the Huang–Rhys factor is 10.0. That makes the band 0.21 eV wide at half its height in the cold, and 0.30 eV at 300 K. The two states' parabolas cross 2.0 eV up, which is the classical barrier to capture without light. Any error in HSE06's gap passes into these energies. Stiff modes rule the phonons' mean energy, so the Huang–Rhys factor is a lower bound. This isn't the light of a transition within Pt's own d or f shells, which wasn't calculated. This hybrid's light, as it's calculated here, wasn't checked against measurement.", "Where Pt has a partly filled d or f shell, its levels are less sure, since its starting structures and spins come from semilocal functionals, and a hybrid too can misplace such a shell.", "The search can miss holes that are trapped on separate anions, and the hybrid was given a further start for them only where its notes say so, on one choice of atoms. So a state with several holes may lie lower than any here, by some tenths of an eV or more, which would move or add levels on the valence band's side."], "on DD-RSH-CAM": ["Our DFT code then relaxed the perfect cell and eight of the defect's structures in DD-RSH-CAM, on the same lattice. The perfect cell's atoms moved by up to 0.01 Å, which gained 0.01 eV, and the defect's structures were given the same moves beforehand. The valence-band top and the gap of 2.38 eV are DD-RSH-CAM's by our DFT code for the crystal's own cell, whose atoms were relaxed likewise, but on a k-mesh and with its symmetry kept. That widened the gap by 0.01 eV. DD-RSH-CAM's share of exact exchange falls from 100% at short range to 11% at long range, which is the inverse of the crystal's electronic permittivity, and is half way between at 0.4 Å.", "At each structure's end our DFT code searched for a lower electronic state, with the net spin free. The atoms were held in that search, so it can miss a state that is lower only once they have moved. For the states that count it found none more than 0.03 eV lower.", "With r²SCAN, VASP also relaxed the states that are stable or nearly so in a larger supercell, of 96 atoms whose images lie 13.4 Å apart, and corrected them likewise. That changed their energies by −0.27 eV at +2, −0.05 eV at +1, +0.03 eV at 0, +0.22 eV at −1 and −0.16 eV at −2. DD-RSH-CAM wasn't run in that cell, and its energies at those charges are given the same changes. A still larger cell might move a level by up to as much again, either way. Any other charge takes the change of the nearest one that was repeated.", "As the Fermi level rises through the gap, the defect's charge goes from +2 to +1, then 0. (+2/+1) lies 0.02 eV above the valence-band top and 2.36 eV below the conduction-band bottom. (+1/0) lies 0.51 eV above the valence-band top and 1.86 eV below the conduction-band bottom. No negative state was found to be stable in the gap (though the crossing (0/−2) lies only 0.10 eV inside the conduction band).", "Counting from the valence-band top, the study from r²SCAN's energies, in HSE06's gap of 2.3 eV, has (+2/+1) at 0.02 eV; (+1/0) at 0.54 eV.", "At a charge of +2, it has 3 P at 2.16 to 2.49 Å and 2 Ga at 2.47 to 2.50 Å. At a charge of +1, with one unpaired electron and 59% of the atoms' spin on one P and one Pt, it has 3 P at 2.24 to 2.52 Å, 2 Ga at 2.42 to 2.51 Å and 1 Al at 2.68 Å. At a charge of 0, it has 3 P at 2.34 to 2.42 Å, 2 Ga at 2.44 to 2.47 Å and 1 Al at 2.53 Å.", "At a charge of −2 it can rearrange, but the best such structure that was found misses being stable by 0.19 eV where it comes nearest: it has 3 P at 2.29 to 2.74 Å, 1 Ga at 2.42 Å and 1 Al at 2.73 Å, and one Ga atom has moved 1.5 Å away from it.", "In DD-RSH-CAM some of the charge is in a band at a charge of −1, so that state is left out.", "The defect's own relaxation in DD-RSH-CAM gained 0.02 eV at +4, 0.02 eV at +3, 0.01 eV at +2, 0.01 eV at +1, 0.01 eV at 0 and 0.02 eV at −2.", "At a charge of +1 the defect can capture an electron from the conduction-band bottom, which frees 1.86 eV. The atoms then move, by 4.3 amu^½ Å in mass-weighted distance, and give 0.30 eV to phonons, so the emission peaks at 1.56 eV. Of that relaxation, 0.04 eV is the correction for the cell's size, mostly for the ions' polarisation beyond it. The motion and its forces are only those within the cell. By the forces that set off that motion, the phonons' mean energy is 27 meV, and so the Huang–Rhys factor is 11. That makes the band 0.21 eV wide at half its height in the cold, and 0.31 eV at 300 K. The two states' parabolas cross 2.0 eV up, which is the classical barrier to capture without light. Any error in DD-RSH-CAM's gap passes into these energies. Stiff modes rule the phonons' mean energy, so the Huang–Rhys factor is a lower bound. This isn't the light of a transition within Pt's own d or f shells, which wasn't calculated. This hybrid's light, as it's calculated here, wasn't checked against measurement.", "Where Pt has a partly filled d or f shell, its levels are less sure, since its starting structures and spins come from semilocal functionals, and a hybrid too can misplace such a shell. That near the valence-band top, and at so high a charge, (+2/+1) may not lie in the gap at all, given the error of the correction for the cell's size.", "The search can miss holes that are trapped on separate anions, and the hybrid was given a further start for them only where its notes say so, on one choice of atoms. So a state with several holes may lie lower than any here, by some tenths of an eV or more, which would move or add levels on the valence band's side."]}, "run_times": ["HSE06 single point, with a search for lower states, in our DFT code, 2 runs (48 to 49 atoms): 47 to 89 s each on 8 vCPUs (AMD EPYC, Intel Xeon).", "HSE06 relaxation, with a search for lower states, in our DFT code, 10 runs (48 to 49 atoms): 38 to 288 s each on 8 vCPUs (AMD EPYC, Intel Xeon).", "HSE06 band edges of the host in our DFT code, 2 runs (8 atoms): 6 to 7 s each on 16 vCPUs (AMD EPYC, Intel Xeon).", "HSE06 relaxation of the host's own cell in our DFT code (8 atoms): 9 s on 8 vCPUs (AMD EPYC).", "DD-RSH-CAM single point, with a search for lower states, in our DFT code, 2 runs (48 to 49 atoms): 53 to 272 s each on 8 vCPUs (AMD EPYC, Intel Xeon).", "DD-RSH-CAM relaxation, with a search for lower states, in our DFT code, 10 runs (48 to 49 atoms): 120 to 1,373 s each on 8 vCPUs (AMD EPYC, Intel Xeon).", "DD-RSH-CAM band edges of the host in our DFT code, 2 runs (8 atoms): 9 s each on 16 vCPUs (AMD EPYC).", "DD-RSH-CAM relaxation of the host's own cell in our DFT code (8 atoms): 35 s on 8 vCPUs (Intel Xeon).", "HSE06 single point of a reference in our DFT code (1 atoms): 9 s on 8 vCPUs (AMD EPYC).", "r²SCAN single point, with a search for lower states, in our DFT code, 4 runs (48 to 49 atoms): 51 to 108 s each on 8 vCPUs (AMD EPYC, Intel Xeon).", "r²SCAN single point of a reference in our DFT code (1 atoms): 3 s on 8 vCPUs (AMD EPYC).", "G₀W₀ of the host in our DFT code (8 atoms): 22 s on 16 vCPUs (Intel Xeon).", "G₀W₀ of a doped supercell in our DFT code, 2 runs (49 atoms): 42 to 43 s each on 16 vCPUs (AMD EPYC)."]}